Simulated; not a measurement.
{"formula": "In8SbAs7", "space_group": "F-43m", "property": "orbital make-up of the electronic states", "method": {"name": "r²SCAN+rVV10, with Löwdin's projections of the states", "program": "our DFT code", "known_error": "In our tests on 61 crystals, our DFT code and VASP agreed within 0.05 eV on a centre and 1 point on a share nine times in ten, but another choice of orbitals often changes a share by 10 to 60% of itself, and typically moves a centre by 0.1 eV, or by 0.3 for an early metal's d and 0.7 for a metal's p."}, "notes": ["Our DFT code projects the states on free atoms' orbitals, made orthogonal by Löwdin's method, and our own script averages over energy, so counts and shares are approximate.", "A shell's centre is the mean energy of the middle 80% of its filled states, over all its element's atoms, and its marks are the means around their 10% and 90% points. Its count includes its share of the bonds, so a formally empty shell has one too.", "Energies are from the Fermi level, and states are counted down to −17 eV. A shell may have gaps between its marks, so its centre is a mean and needn't be a level. Weight in a distant band can pull a mark far out, and the centre too.", "Densities of states are of both spins, and are converged to about 5%, except beside narrow peaks and in dips. Those at the Fermi level are averaged over about 0.1 eV, so beside a steep edge they take in its tail.", "The rest of the states lies in shells that aren't named, such as most elements' outer s, or in no orbital, as between the atoms.", "These states are calculated without spin–orbit coupling, which would split In 5p and Sb 5p."], "caution": "The crystal's structure or ground state is in some doubt; see the notes after the results.", "structure": {"cell": {"a": 12.278}, "sites": [["In", "16e", 0.1295, 0.1295, 0.1295], ["In", "16e", 0.6247, 0.6247, 0.6247], ["Sb", "4a", 0, 0, 0], ["As", "4b", 0.5, 0.5, 0.5], ["As", "24g", 0.5005, 0.25, 0.25]], "relaxed_in": "r²SCAN+rVV10", "starting_structure": "an ordered model of a disordered alloy, made by putting other elements into a structure from the Materials Project or the Crystallography Open Database and relaxing it with the learned potential PET-OMat"}, "values": {"filled_shells": {"In 5s": {"electrons_per_atom": 1.1, "centre_eV": -5.92, "lower_mark_eV": -11.0, "upper_mark_eV": -3.2}, "In 5p": {"electrons_per_atom": 1.7, "centre_eV": null, "lower_mark_eV": null, "upper_mark_eV": -1.2}, "Sb 5s": {"electrons_per_atom": 1.4, "centre_eV": -9.07, "lower_mark_eV": -10.4, "upper_mark_eV": -5.2}, "Sb 5p": {"electrons_per_atom": 3.6, "centre_eV": -2.28, "lower_mark_eV": -5.5, "upper_mark_eV": -0.6}, "As 4s": {"electrons_per_atom": 1.5, "centre_eV": -10.74, "lower_mark_eV": -12.4, "upper_mark_eV": -7.3}, "As 4p": {"electrons_per_atom": 3.7, "centre_eV": -2.67, "lower_mark_eV": -5.6, "upper_mark_eV": -1.0}}, "states_at_the_fermi_level_per_eV_per_atom": 0.002, "mean_states_per_eV_per_atom_in_ranges_from_the_fermi_level": {"−1.5 to 0 eV": 0.42, "−0.3 to 0 eV": 0.1, "0 to 0.3 eV": 0.0, "0 to 1.5 eV": 0.032}, "shares_at_the_fermi_level_percent": {"As 4p": 66, "Sb 5p": 20, "In 5p": 11, "In 5s": 1, "the rest": 2}, "states_at_the_fermi_level_per_eV_per_atom_of_its_element": {"In 5s": 0.0, "In 5p": 0.0, "Sb 5s": 0.0, "Sb 5p": 0.006, "As 4s": 0.0, "As 4p": 0.003}}, "ground_state": {"method": "r²SCAN+rVV10", "program": "our DFT code", "energy_above_hull_meV_per_atom": 12, "magnetic_order": "none"}, "notes_on_the_results": {"notes": ["Part of In 5p lies far down, among the s bands, which pull its lower mark down to −10.8 eV, and can pull its centre too, which comes out at −4.08 eV, so neither is given as a value.", "Within 1.5 eV of the Fermi level the density of states, per eV and atom and averaged over about 0.1 eV, is highest (0.78) at the lower end of that range. Unaveraged, it is under 0.002, as in a gap or a very light band, from about −0.02 to +0.48 eV.", "The remaining notes are on the crystal's structure and ground state.", "The ground state's bands, in r²SCAN+rVV10, touch or overlap only slightly, and that functional can close a real gap."]}, "run_times": {"this_property": ["Our DFT code, r²SCAN+rVV10 single point with density of states (16 atoms, 5×5×5 k-mesh, 10×10×10 k-mesh for the density of states): 39 s on 16 vCPUs (AMD EPYC)."]}}